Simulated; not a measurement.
{"formula": "C13H18Cl2FeN4O", "space_group": "P1", "property": "band gap and magnetic moments under pressure", "method": {"name": "r²SCAN+rVV10, from cells of slightly less and more volume with the shape and atoms relaxed, at 0 K", "program": "dft", "known_error": "In our tests of r²SCAN on nine mostly stiff crystals without moments, the gap's dE/d ln V was on average 1.0 eV from the measured one and its dE/dP 7 meV per GPa, though a soft crystal's error per GPa can be many times that, and those tests say nothing of a magnet's slopes."}, "notes": ["Its molecules, chains or layers are only weakly bound to one another, so the modulus, and any slope per GPa, is rough.", "The remaining notes are on the crystal's structure and ground state.", "Without a U, the gap in r²SCAN+rVV10 of a compound with moments on an open d shell can be several times too narrow.", "r²SCAN+rVV10 can choose the wrong magnetic order, or give one to a crystal that really has none."], "caution": "Some of these results are doubtful; see the notes after them.", "structure": {"cell": {"a": 6.877, "b": 7.389, "c": 8.976, "alpha": 113.81, "beta": 92.17, "gamma": 108.24}, "sites": [["N", "1a", 0, 0, 0], ["N", "1a", 0.0146, 0.209, 0.33], ["N", "1a", 0.3272, 0.7999, 0.0446], ["N", "1a", 0.4802, 0.6246, 0.3233], ["H", "1a", 0.0116, 0.5009, 0.7292], ["H", "1a", 0.064, 0.4818, 0.2884], ["H", "1a", 0.0933, 0.1908, 0.5507], ["H", "1a", 0.1617, 0.8856, 0.8191], ["H", "1a", 0.1943, 0.7308, 0.5631], ["H", "1a", 0.3253, 0.5831, 0.609], ["H", "1a", 0.3403, 0.346, 0.9299], ["H", "1a", 0.3985, 0.4077, 0.7612], ["H", "1a", 0.4402, 0.7561, 0.3745], ["H", "1a", 0.6175, 0.639, 0.2811], ["H", "1a", 0.596, 0.5128, 0.9404], ["H", "1a", 0.5948, 0.1504, 0.967], ["H", "1a", 0.6443, 0.0255, 0.6718], ["H", "1a", 0.7113, -0.0059, 0.2246], ["H", "1a", 0.7382, 0.2508, 0.2533], ["H", "1a", 0.821, 0.11, 0.4811], ["H", "1a", 0.8518, 0.4784, 0.559], ["H", "1a", 0.937, 0.8892, 0.5957], ["Fe", "1a", 0.177, 0.9855, 0.2019], ["C", "1a", 0.0314, 0.9391, 0.8439], ["C", "1a", 0.1476, 0.4265, 0.3573], ["C", "1a", 0.1807, 0.5716, 0.544], ["C", "1a", 0.3494, 0.4341, 0.2943], ["C", "1a", 0.3719, 0.653, 0.9761], ["C", "1a", 0.43, 0.4702, 0.8963], ["C", "1a", 0.7158, 0.087, 0.9264], ["C", "1a", 0.7451, 0.0181, 0.7636], ["C", "1a", 0.8157, 0.1348, 0.217], ["C", "1a", 0.8455, 0.074, 0.0415], ["C", "1a", 0.9067, 0.9426, 0.7211], ["C", "1a", 0.9735, 0.2256, 0.496], ["C", "1a", 0.9915, 0.454, 0.596], ["O", "1a", 0.3894, 0.2704, 0.2174], ["Cl", "1a", 0.3913, 0.0595, 0.4642], ["Cl", "1a", 0.9083, 0.6804, 0.1859]], "relaxed_in": "r²SCAN+rVV10", "starting_structure": "a measured one from the Crystallography Open Database"}, "values": {"gap_slope_with_pressure_meV_per_GPa": 3.0, "gap_slope_with_log_volume_eV": -0.04, "least_direct_gap_slope_with_log_volume_eV": -0.03, "log_moment_slope_with_log_volume": -0.01, "hydrostatic_bulk_modulus_GPa": 14.6}, "ground_state": {"method": "r²SCAN+rVV10", "program": "dft", "energy_above_hull_meV_per_atom": 175, "band_gap_eV": 1.09, "magnetic_order": "ferromagnetic", "kind_of_order_is_decided_in_this_method": false}, "notes_on_the_results": {"notes": ["With 2% less and more volume (steps of 0.02 in ln V), and the shape and atoms relaxed, in the same magnetic order, the pressure changes by +0.31 and −0.27 GPa, which is a bulk modulus of 14.6 GPa. Each 1% of volume changes a by 0.26%, b by 0.36% and c by 0.26%, and the angles too.", "The r²SCAN+rVV10 gap changes by 0 meV when squeezed and by −1 meV when stretched, so dE/d ln V is −0.04 eV and dE/dP is 3.0 meV per GPa.", "The least direct gap changes by 0 meV when squeezed and by −1 meV when stretched, so its dE/d ln V is −0.03 eV and its dE/dP is 2.3 meV per GPa.", "The integral of the spin density's size, which is 0.11 μB per atom, changes by +0.03% when squeezed and by −0.03% when stretched, so d ln m/d ln V is −0.01. The net moment doesn't change.", "A slope of under 1 eV in the volume is within the method's error, so even its sign is unsure.", "The remaining notes are on the crystal's structure and ground state.", "The magnetic order is undecided, since the lowest states are too close to rank with confidence."]}, "run_times": {"this_property": ["r²SCAN+rVV10 relaxation in a fixed cell, 11 runs (39 atoms, 120 k-points, spin-polarised): from 1.8 min (1 step) to 6.2 min (10 steps) on 16 vCPUs, summing to 39 min.", "r²SCAN+rVV10 single point with band energies, 3 runs (39 atoms, 120 k-points, bands at 78 k-points, spin-polarised): 62 to 80 s each on 16 vCPUs (AMD EPYC), summing to 3.6 min.", "Together these used 11 vCPU-hours."]}}